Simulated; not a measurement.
{"material": "amorphous SiO₂/largely crystalline HfO₂ with an oxide layer of 75% Sr and 25% Ti", "family": "dipole layers between amorphous silica and largely crystalline hafnia", "design": {"dopant": "Ti", "codopant": "Sr", "share": 75}, "added_cations_1e14_per_cm2": {"Sr": 5.44, "Ti": 1.81}, "method": "Learned potentials made this structure. NEP89 quenched the two films, and PET-MAD relaxed them, and then, with every mass set to 25 u, melted the middle of the stack at 5000 K, held it at 3200 K for 4.5 ps, cooled it to 1400 K in 9 ps and then to 100 K, and relaxed it. r²SCAN at 500 eV (PAW, Γ point, dipole correction) then relaxed it for up to 12 steps, towards 0.12 eV/Å. Atoms tagged 0 stayed where the potentials put them, and those tagged 2 moved as one body. The undoped stacks' and crystalline oxides' values were calculated beforehand in the DFT code, with the same PAW files. A threshold shift is the vacuum step of a blank, which is the same stack with a layer of HfO₂, less this stack's.", "check_against_measurements": "This method missed its check: for six elements, differences between mean shifts were 0.32 V off, where 0.25 was allowed and predicting no change gives 0.44. That supports a large change's direction, and not its size. The other quantities are unchecked. Measured with Sr alone, in other stacks: the most negative of five caps of unknown dose (Kirsch et al., Applied Physics Letters, 2008), whose shifts were 0.25 to 0.6 V in size (Sivasubramani et al., VLSI Symposium 2007). Measured with Ti alone, in other stacks: about +0.25 V for 1 nm of its oxide (Maeng et al., Applied Physics Letters 96, 082905, 2010).", "limits": "There is no silicon channel, gate metal or fixed charge, and the layer was put at the interface by hand. The potentials have no explicit long-range electrostatics. PET-MAD's energies favour large dipoles more than r²SCAN's do, so it probably exaggerates differences between layers. The slab's free faces can set its gap. The melt's height is fixed by an assumed volume for each oxide, which the added thickness mostly repeats.", "note": "This is one small glass. Its step scatters from glass to glass by 0.6 to 1.2 V, depending on the layer, so only the mean of many is a prediction. A state's shares are as the DFT code divides it among the atoms, and another division would give other shares.", "zero_of_the_shifts": "The blank only adds HfO₂ to HfO₂, which should shift nothing, yet its vacuum step lies 0.26 ± 0.05 V from that of the stack with no layer, for an unknown cause. So the zero of these shifts is unsure by about that much, and those from the blank were mostly more negative than the measured ones.", "threshold_shift_of_all_cells_V": {"mean": -0.927, "standard_error": 0.08, "cells": 128, "mean_from_the_stack_with_no_layer": -0.662}, "r2SCAN": {"vacuum_step_hafnia_less_silica_eV": -1.794, "slab_gap_eV": 3.37, "highest_filled_state_shares": {"O": 0.95, "Si": 0.02, "Hf": 0.01, "Sr": 0.01, "Ti": 0.01}, "lowest_empty_state_shares": {"O": 0.43, "Si": 0.0, "Hf": 0.56, "Sr": 0.01, "Ti": 0.0}, "threshold_shift_V": 0.202, "largest_force_left_eV_per_angstrom": 0.086, "dopants": {"Sr": {"effective_coordination_number": 4.91, "oxygen_bond_angstrom": 2.514, "share_of_its_oxygens_on_Si": 0.39, "share_of_its_oxygens_on_Hf": 0.79}, "Ti": {"effective_coordination_number": 4.63, "oxygen_bond_angstrom": 1.875, "share_of_its_oxygens_on_Si": 0.2, "share_of_its_oxygens_on_Hf": 0.7}}, "Si_O_Si_bridges": 43, "oxygens_on_one_Si": 10, "O_O_bonds": 0}, "structure_from_the_learned_potentials": {"cell_angstrom": [10.5, 10.5, 29.0], "elements": "O O O Si O Si O Si O O O Si Si O Si O Si O O Si O O O Si Si O O O Si Si O Si O Si O Si O Si O Si O O Si O Si O O O O Si O O O O O O O O O O Si O Si O Si O O O O O Si O O O O O Hf O Hf Hf Hf Hf O O O O Hf O O Hf O O Hf O O Hf O O Hf O O O Hf O O O O Hf O Hf Hf O O O Hf O Hf O Hf O Hf O O Hf O O O O O O O O O O Hf Hf O Hf O Hf O O Hf O O Sr Sr O O O O Sr Sr Sr O Sr O O Ti O Ti O", "tags": "000101100101110000010110110111000110101010011011010010101100001101010001111121112211212122222212221121112121221222111212111222212112112122122112111111111111111111", "positions_angstrom": [[5.747, 2.725, 7.633], [1.735, 3.892, 5.664], [0.318, 4.396, 7.811], [6.266, 3.059, 9.194], [6.294, 5.914, 7.493], [9.541, 5.678, 15.646], [1.224, 3.798, 10.256], [0.259, 4.372, 6.183], [9.318, 0.576, 5.402], [3.557, 3.709, 14.909], [5.131, 6.697, 5.397], [9.725, 8.467, 11.16], [0.568, 4.953, 9.292], [0.646, 1.838, 12.096], [8.843, 1.992, 6.063], [10.344, 5.91, 5.78], [7.461, 5.685, 8.595], [9.013, 8.357, 6.042], [1.593, 8.544, 7.766], [6.908, 8.194, 10.3], [6.5, 4.325, 5.442], [5.863, 9.032, 9.376], [9.433, 7.04, 11.966], [5.953, 2.95, 6.044], [1.706, 7.864, 9.244], [7.689, 4.803, 11.898], [3.918, 0.04, 8.629], [9.678, 5.327, 10.077], [9.21, 5.416, 11.644], [4.318, 8.983, 8.911], [9.634, 3.344, 5.573], [9.035, 6.769, 6.244], [1.346, 0.962, 8.435], [1.063, 3.418, 11.83], [10.344, 4.423, 12.408], [6.416, 5.857, 5.863], [0.526, 8.345, 10.222], [2.049, 9.017, 6.284], [6.474, 1.739, 10.01], [10.226, 0.905, 8.466], [7.075, 6.634, 9.866], [4.352, 7.884, 7.736], [3.193, 3.701, 6.392], [1.564, 6.243, 9.191], [5.971, 4.758, 11.665], [0.735, 9.336, 5.426], [3.128, 8.386, 9.886], [5.318, 6.149, 12.065], [9.304, 1.963, 7.632], [3.888, 3.17, 13.404], [8.743, 6.346, 7.817], [9.842, 10.011, 7.739], [8.304, 5.824, 14.606], [4.4, 3.028, 5.479], [3.757, 8.313, 13.323], [3.531, 5.275, 6.873], [5.471, 4.146, 10.232], [8.856, 1.681, 16.443], [7.236, 1.981, 5.728], [2.794, 10.474, 6.391], [9.833, 9.723, 6.139], [7.792, 6.409, 5.289], [9.793, 0.927, 11.663], [8.537, 1.452, 12.482], [3.943, 6.858, 6.499], [9.776, 0.977, 10.03], [7.516, 4.09, 8.912], [8.419, 8.83, 10.268], [2.828, 7.73, 5.686], [3.059, 2.506, 7.514], [2.815, 0.906, 7.744], [4.136, 1.558, 13.664], [8.849, 9.142, 15.861], [2.217, 6.214, 19.802], [10.03, 5.09, 18.894], [2.33, 0.304, 19.074], [0.469, 5.609, 23.281], [5.358, 3.648, 12.785], [9.106, 3.415, 17.99], [2.451, 9.847, 17.172], [2.22, 8.274, 22.176], [7.467, 5.61, 23.281], [2.261, 2.741, 20.114], [9.712, 4.158, 16.11], [7.469, 6.862, 21.697], [5.415, 3.009, 19.984], [9.218, 8.273, 22.179], [3.87, 2.642, 17.79], [7.466, 4.138, 21.893], [5.715, 3.022, 22.183], [0.467, 9.389, 21.893], [9.216, 4.462, 23.708], [7.469, 0.358, 23.287], [7.466, 1.612, 21.705], [6.378, 7.779, 17.272], [0.468, 0.357, 23.287], [5.722, 9.711, 23.708], [2.218, 4.46, 23.71], [0.595, 1.399, 19.58], [0.397, 10.113, 17.048], [7.47, 9.391, 21.89], [5.587, 0.311, 19.729], [5.848, 3.65, 17.982], [4.51, 0.083, 17.047], [5.713, 1.654, 23.659], [7.354, 2.322, 18.429], [2.216, 6.902, 23.648], [0.274, 6.752, 19.564], [5.718, 6.905, 23.651], [3.966, 5.61, 23.279], [7.215, 7.491, 15.511], [3.964, 4.137, 21.891], [9.216, 9.709, 23.711], [9.219, 1.652, 23.659], [0.112, 8.15, 16.29], [7.484, 4.709, 17.75], [5.584, 9.33, 18.239], [2.215, 1.65, 23.662], [7.666, 0.944, 19.708], [5.715, 4.464, 23.705], [3.967, 1.588, 19.604], [0.47, 6.363, 15.204], [5.531, 6.606, 14.757], [2.216, 3.02, 22.186], [0.467, 6.862, 21.696], [3.968, 6.862, 21.695], [2.22, 9.708, 23.706], [5.642, 8.036, 19.983], [9.22, 6.903, 23.653], [9.493, 0.247, 19.124], [9.312, 7.963, 20.105], [0.468, 1.61, 21.704], [3.671, 8.343, 18.181], [0.945, 7.75, 18.005], [9.216, 3.022, 22.184], [4.041, 6.838, 19.456], [3.965, 1.611, 21.704], [5.72, 8.274, 22.176], [4.685, 5.342, 18.411], [3.97, 0.357, 23.286], [3.972, 9.39, 21.892], [9.253, 2.605, 20.073], [4.156, 1.863, 15.903], [0.468, 4.137, 21.894], [6.359, 8.556, 11.746], [2.062, 4.259, 18.208], [7.568, 6.638, 19.114], [9.053, 6.78, 16.788], [7.419, 10.145, 18.043], [10.11, 9.807, 12.082], [6.601, 8.825, 14.219], [6.339, 0.574, 11.966], [3.045, 6.448, 14.817], [7.955, 3.148, 14.527], [1.993, 8.597, 15.576], [2.262, 10.196, 13.631], [5.945, 2.794, 16.116], [2.551, 3.573, 12.506], [5.417, 7.708, 13.212], [2.447, 0.806, 15.773], [9.055, 0.064, 17.087], [0.481, 2.541, 18.037]]}, "structure_after_r2SCAN": {"cell_angstrom": [10.5, 10.5, 29.0], "elements": "O O O Si O Si O Si O O O Si Si O Si O Si O O Si O O O Si Si O O O Si Si O Si O Si O Si O Si O Si O O Si O Si O O O O Si O O O O O O O O O O Si O Si O Si O O O O O Si O O O O O Hf O Hf Hf Hf Hf O O O O Hf O O Hf O O Hf O O Hf O O Hf O O O Hf O O O O Hf O Hf Hf O O O Hf O Hf O Hf O Hf O O Hf O O O O O O O O O O Hf Hf O Hf O Hf O O Hf O O Sr Sr O O O O Sr Sr Sr O Sr O O Ti O Ti O", "tags": "000101100101110000010110110111000110101010011011010010101100001101010001111121112211212122222212221121112121221222111212111222212112112122122112111111111111111111", "positions_angstrom": [[5.747, 2.725, 7.633], [1.735, 3.892, 5.664], [0.318, 4.396, 7.811], [6.25, 3.075, 9.186], [6.294, 5.914, 7.493], [9.625, 5.63, 15.368], [1.172, 3.802, 10.24], [0.259, 4.372, 6.183], [9.318, 0.576, 5.402], [3.545, 3.66, 14.84], [5.131, 6.697, 5.397], [9.733, 8.482, 11.107], [0.542, 4.973, 9.286], [0.603, 1.85, 12.083], [8.843, 1.992, 6.063], [10.344, 5.91, 5.78], [7.461, 5.685, 8.595], [9.013, 8.357, 6.042], [1.593, 8.544, 7.766], [6.963, 8.238, 10.202], [6.5, 4.325, 5.442], [5.899, 9.056, 9.292], [9.412, 7.076, 11.928], [5.953, 2.95, 6.044], [1.733, 7.868, 9.244], [7.618, 4.845, 11.817], [3.918, 0.04, 8.629], [9.65, 5.362, 10.058], [9.151, 5.45, 11.618], [4.339, 8.989, 8.892], [9.634, 3.344, 5.573], [9.035, 6.769, 6.244], [1.346, 0.962, 8.435], [0.994, 3.435, 11.809], [10.259, 4.42, 12.373], [6.416, 5.857, 5.863], [0.592, 8.382, 10.255], [2.049, 9.017, 6.284], [6.437, 1.77, 10.027], [10.226, 0.905, 8.466], [7.08, 6.66, 9.839], [4.352, 7.884, 7.736], [3.193, 3.701, 6.392], [1.554, 6.252, 9.197], [5.908, 4.821, 11.579], [0.735, 9.336, 5.426], [3.163, 8.38, 9.877], [5.242, 6.222, 11.919], [9.304, 1.963, 7.632], [3.844, 3.192, 13.308], [8.743, 6.346, 7.817], [9.842, 10.011, 7.739], [8.371, 5.8, 14.351], [4.4, 3.028, 5.479], [3.81, 8.421, 13.141], [3.531, 5.275, 6.873], [5.427, 4.188, 10.152], [8.95, 1.631, 16.172], [7.236, 1.981, 5.728], [2.794, 10.474, 6.391], [9.833, 9.723, 6.139], [7.792, 6.409, 5.289], [9.757, 0.934, 11.639], [8.483, 1.454, 12.425], [3.943, 6.858, 6.499], [9.768, 0.983, 10.017], [7.516, 4.09, 8.912], [8.487, 8.827, 10.13], [2.828, 7.73, 5.686], [3.059, 2.506, 7.514], [2.815, 0.906, 7.744], [4.116, 1.572, 13.454], [8.911, 9.072, 15.578], [2.314, 6.113, 19.486], [10.122, 5.039, 18.598], [2.391, 0.213, 18.822], [0.562, 5.503, 22.993], [5.281, 3.74, 12.706], [9.206, 3.353, 17.696], [2.515, 9.715, 16.952], [2.313, 8.168, 21.888], [7.56, 5.504, 22.993], [2.354, 2.653, 19.821], [9.805, 4.113, 15.831], [7.562, 6.756, 21.41], [5.522, 2.89, 19.702], [9.311, 8.167, 21.891], [3.968, 2.561, 17.548], [7.559, 4.032, 21.605], [5.808, 2.916, 21.895], [0.56, 9.282, 21.606], [9.309, 4.356, 23.42], [7.562, 0.252, 22.999], [7.559, 1.505, 21.418], [6.506, 7.7, 17.062], [0.561, 0.251, 23.0], [5.815, 9.604, 23.421], [2.311, 4.354, 23.423], [0.672, 1.339, 19.291], [0.457, 10.045, 16.768], [7.564, 9.285, 21.602], [5.676, 0.204, 19.488], [5.942, 3.556, 17.694], [4.557, 0.005, 16.864], [5.806, 1.548, 23.372], [7.459, 2.272, 18.144], [2.309, 6.796, 23.361], [0.381, 6.69, 19.263], [5.811, 6.799, 23.363], [4.06, 5.504, 22.991], [7.298, 7.466, 15.29], [4.057, 4.03, 21.603], [9.309, 9.603, 23.424], [9.312, 1.546, 23.372], [0.177, 8.098, 16.017], [7.564, 4.633, 17.422], [5.674, 9.239, 18.006], [2.308, 1.544, 23.374], [7.727, 0.884, 19.417], [5.808, 4.358, 23.417], [4.051, 1.484, 19.33], [0.538, 6.316, 14.902], [5.581, 6.621, 14.564], [2.309, 2.913, 21.898], [0.56, 6.755, 21.408], [4.061, 6.756, 21.408], [2.313, 9.602, 23.418], [5.741, 7.931, 19.717], [9.313, 6.797, 23.365], [9.56, 0.19, 18.837], [9.406, 7.869, 19.817], [0.56, 1.504, 21.416], [3.772, 8.231, 17.917], [1.063, 7.753, 17.738], [9.309, 2.916, 21.897], [4.143, 6.729, 19.185], [4.058, 1.505, 21.416], [5.814, 8.168, 21.889], [4.783, 5.241, 18.143], [4.063, 0.251, 22.999], [4.065, 9.284, 21.605], [9.354, 2.547, 19.785], [4.214, 1.744, 15.694], [0.561, 4.031, 21.606], [6.46, 8.619, 11.658], [2.181, 4.183, 17.85], [7.666, 6.521, 18.864], [9.165, 6.718, 16.534], [7.479, 10.11, 17.748], [10.064, 9.82, 12.055], [6.606, 8.886, 14.121], [6.256, 0.584, 11.976], [3.058, 6.403, 14.458], [7.99, 3.121, 14.324], [2.057, 8.52, 15.312], [2.22, 10.205, 13.418], [6.014, 2.67, 15.837], [2.478, 3.64, 12.48], [5.45, 7.778, 13.072], [2.508, 0.705, 15.566], [9.122, 0.008, 16.804], [0.58, 2.487, 17.751]]}, "run_times": ["melt and quench of 2 cells with the learned potential PET-MAD, 64 runs (162 atoms): 2,042 to 5,028 s each on 4 vCPUs (AMD EPYC, Intel Xeon).", "r²SCAN relaxation, 128 runs (162 atoms): 118 to 1,230 s each on 16 vCPUs (AMD EPYC, Intel Xeon).", "HSE06 single point, 4 runs (162 atoms): 370 to 527 s each on 16 vCPUs (AMD EPYC)."]}